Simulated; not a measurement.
{"formula": "Ca8Mg2Cu", "space_group": "C2/m", "property": "electric field gradients and quadrupole couplings", "method": {"name": "r²SCAN", "program": "dft", "known_error": "In our tests on 74 crystals, 83 quadrupole couplings of various elements lay typically 10% from the measured ones, and within 25% four times in five, though small ones can be far off."}, "notes": ["The gradients are for atoms at rest. Vzz is the tensor's principal value of largest size. A coupling is the size of eQVzz/h, for the isotope's tabulated quadrupole moment Q (Stone, IAEA, INDC(NDS)-0833, 2021). A site's number counts its element's sites in the structure's order."], "caution": "Some of these results are doubtful; see the notes after them.", "values": {"sites": {"Ca1": {"Vzz_1e21_V_per_m2": -1.12, "asymmetry": 0.19, "isotope": "43Ca", "quadrupole_coupling_size_MHz": 1.11, "highest_NQR_line_MHz": 0.236}, "Ca2": {"Vzz_1e21_V_per_m2": -1.2, "asymmetry": 0.51, "isotope": "43Ca", "quadrupole_coupling_size_MHz": 1.18, "highest_NQR_line_MHz": 0.246}, "Ca3": {"Vzz_1e21_V_per_m2": null}, "Ca4": {"Vzz_1e21_V_per_m2": 0.77, "asymmetry": 0.8, "isotope": "43Ca", "quadrupole_coupling_size_MHz": 0.755, "highest_NQR_line_MHz": 0.151}, "Mg": {"Vzz_1e21_V_per_m2": -0.49, "asymmetry": 0.29, "isotope": "25Mg", "quadrupole_coupling_size_MHz": 2.35, "highest_NQR_line_MHz": 0.695}, "Cu": {"Vzz_1e21_V_per_m2": -4.73, "asymmetry": 0.53, "Vzz_axis": "along b", "isotope": "63Cu", "quadrupole_coupling_size_MHz": 25.1, "highest_NQR_line_MHz": 13.1}}}, "structure": {"cell": {"a": 19.217, "b": 5.778, "c": 7.294, "beta": 109.39}, "sites": [["Ca", "4i", 0.0929, 0, 0.4195], ["Ca", "4i", 0.1431, 0, 0.9528], ["Ca", "4i", 0.2948, 0, 0.7183], ["Ca", "4i", 0.4847, 0, 0.2189], ["Mg", "4i", 0.3187, 0, 0.2805], ["Cu", "2a", 0, 0, 0]], "relaxed_in": "r²SCAN", "starting_structure": "a calculated one from the Alexandria database"}, "ground_state": {"method": "r²SCAN", "program": "dft", "energy_above_hull_meV_per_atom": 62, "magnetic_order": "none"}, "notes_on_the_results": {"notes": ["In 10²¹ V/m², Vzz comes out as −0.12 (asymmetry 0.62) at Ca3. That isn't given as a value, since it changes much with the k-points.", "By Löwdin's projections, Cu's d orbitals hold 9.77 electrons, and dxy + dx²−y² − (dxz + dyz)/2 − dz² is −0.01, with z along the axis of Vzz. These counts move charge from anions to cations, so they compare only between sites with like neighbours, and to about 0.03 electron. A positive imbalance makes Vzz more positive, but uneven p orbitals, which aren't counted, often outweigh it.", "At Ca1, Ca2, Ca4 and Mg, a coarser mesh of k-points may change the gradient by up to a quarter, or by 0.04 × 10²¹ V/m² where it is small.", "Where the asymmetry is near 1, Vzz's sign and axis say little."]}, "run_times": {"this_property": ["r²SCAN single point with electric field gradients, 2 runs (11 atoms): 12 s (243 k-points) and 28 s (540 k-points) on 16 vCPUs (AMD EPYC).", "r²SCAN single point (11 atoms, 243 k-points): 21 s on 16 vCPUs (AMD EPYC).", "Together these used 16 vCPU-minutes."]}}